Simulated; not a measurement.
{"formula": "TiO2", "space_group": "I4/m", "property": "Bader charges", "method": {"name": "r²SCAN, with Bader's analysis of the density", "program": "our DFT code", "known_error": "In our tests on over 100 crystals, our DFT code's and VASP's mean charges of an element differed by 0.01 e in the median, and by about 0.3 e at most, in perchlorates, where our DFT code's match a calculation with all the electrons."}, "notes": ["Sites are numbered by element in the order of the structure's list, and are given only where an element's atoms differ by 0.05 e or more.", "A Bader charge is not an oxidation state: in a salt it's usually smaller, and in an alloy it also counts how the atoms share the space.", "Our own script averages the atoms' charges, and gives any maximum of the density on a bond between two like atoms of a non-metal or metalloid to those atoms.", "The remaining notes are on the crystal's structure and ground state.", "In a wide-gap oxide of Ti, V, Nb, Ta, Mo or W, the gap in r²SCAN is typically 0 to 15% below the measured edge of absorption, by our tests."], "values": {"mean_charges_e": {"Ti": 2.35, "O": -1.17}, "charges_of_unlike_sites_e": {"O1": -1.2, "O2": -1.14}, "mean_basin_volumes_Å3": {"Ti": 6.9, "O": 14.0}}, "structure": {"cell": {"a": 10.196, "c": 2.959}, "sites": [["Ti", "8h", 0.1413, 0.325, 0], ["O", "8h", 0.0419, 0.6632, 0], ["O", "8h", 0.291, 0.6561, 0]], "relaxed_in": "r²SCAN", "starting_structure": "a calculated one from the Open Quantum Materials Database"}, "ground_state": {"method": "r²SCAN", "program": "our DFT code", "energy_above_hull_meV_per_atom": 65, "magnetic_order": "none"}, "notes_on_the_results": {"notes": ["The basins leave out 9% of the cell, where the density is under 0.001 electrons per bohr³.", "The remaining notes are on the crystal's structure and ground state.", "The crystal lies 65 meV per atom above another structure of this formula, a measured one (COD 7206075) in space group I4_1/amd.", "Another structure of this formula, a measured one (COD 9001681) in space group P4_2/mnm, lies 51 meV per atom below the crystal."]}, "run_times": {"this_property": ["Our DFT code, r²SCAN single point with Bader charges (12 atoms, 324 k-points): 25 s on 4 vCPUs (Intel Xeon)."]}}